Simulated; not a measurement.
{"formula": "SrZnOS", "space_group": "Pbca", "property": "electric field gradients and quadrupole couplings", "method": {"name": "r²SCAN", "program": "dft", "known_error": "In our tests on 74 crystals, 83 quadrupole couplings of various elements lay typically 10% from the measured ones, and within 25% four times in five, though small ones can be far off."}, "notes": ["The gradients are for atoms at rest. Vzz is the tensor's principal value of largest size. A coupling is the size of eQVzz/h, for the isotope's tabulated quadrupole moment Q (Stone, IAEA, INDC(NDS)-0833, 2021).", "The remaining notes are on the crystal's structure and ground state.", "The gap in r²SCAN is typically 20 to 30% too narrow, by our tests."], "caution": "Some of these results are doubtful; see the notes after them.", "structure": {"cell": {"a": 5.968, "b": 7.808, "c": 13.395}, "sites": [["Sr", "8c", 0.2485, 0.1248, 0.098], ["Zn", "8c", 0.1747, 0.6248, 0.8169], ["O", "8c", 0.1548, 0.1249, 0.6954], ["S", "8c", 0.2493, 0.1254, 0.4169]], "relaxed_in": "r²SCAN", "starting_structure": "a calculated one from the Open Quantum Materials Database"}, "values": {"sites": {"Sr": {"Vzz_1e21_V_per_m2": -8.47, "asymmetry": 0.15, "isotope": "87Sr", "quadrupole_coupling_size_MHz": 62.5, "highest_NQR_line_MHz": 10.4}, "Zn": {"Vzz_1e21_V_per_m2": -5.94, "asymmetry": 0.4, "Vzz_axis": "at 23° to its shortest bond (to O)", "isotope": "67Zn", "quadrupole_coupling_size_MHz": 17.5, "highest_NQR_line_MHz": 5.11}, "O": {"Vzz_1e21_V_per_m2": 6.6, "asymmetry": 0.63, "isotope": "17O", "quadrupole_coupling_size_MHz": 4.09, "highest_NQR_line_MHz": 1.15}, "S": {"Vzz_1e21_V_per_m2": 5.4, "asymmetry": 0.91, "isotope": "33S", "quadrupole_coupling_size_MHz": 9.06, "highest_NQR_line_MHz": 5.11}}}, "ground_state": {"method": "r²SCAN", "program": "dft", "energy_above_hull_meV_per_atom": 9, "magnetic_order": "none"}, "notes_on_the_results": {"notes": ["Where the asymmetry is near 1, Vzz's sign and axis say little.", "The remaining notes are on the crystal's structure and ground state.", "The crystal lies 9 meV per atom above another structure of this formula, one from OQMD in space group P6_3mc."]}, "run_times": {"this_property": ["r²SCAN single point with electric field gradients (32 atoms, 105 k-points): 12 s on 16 vCPUs (Intel Xeon)."]}}